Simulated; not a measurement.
{"formula": "CaTiTeO6", "space_group": "P312", "property": "point defect", "of": {"defect": "Sb on Te's site"}, "method": {"name": "r²SCAN supercell at one k-point, searched from several starting structures in PBEsol, corrected for its size, and set against HSE06's band edges", "program": "VASP 6.6.1, with our DFT code for the band edges and the permittivity, and pydefect 0.10.1 for the correction", "known_error": "Twenty-four acceptors' levels were 0.26 eV from measured ones on average, and mostly too deep, and localised holes were up to 0.8 eV too deep; formation energies were 0.5 eV off for Schottky and Frenkel pairs, nearly all in halides, and a like calculation of neutral oxygen vacancies was 0.8 eV off."}, "notes": ["Charges from +1 to −1 were calculated, in a supercell of 72 atoms whose images lie 10.0 Å apart. There, at one mean-value k-point, away from Γ, VASP relaxed nine defect structures with PBEsol, and then, with r²SCAN, the best at each charge that the defect held. A relaxation stops, often at its first step in the second functional, once it is predicted to gain under 4 meV more in the first or 8 meV in the second, and that gain is counted. One that runs out of steps may have up to 50 meV left. The size correction (after Kumagai and Oba) uses a static permittivity of 9.3 to 15.8 by axis.", "Only the nearest neighbours are listed, so longer bonds may be left out. In such a compound of Ti, HSE06's gap may be too wide as well as too narrow, and the levels' depths err with it. The edges' error also passes into the formation energies of charged states, and of those with a shallow or localised carrier.", "The remaining notes are on the crystal's structure and ground state.", "In a wide-gap oxide of Ti, V, Nb, Ta, Mo or W, the gap in r²SCAN is typically 0 to 15% below the measured edge of absorption, by our tests."], "caution": "Some of these results are doubtful; see the notes after them.", "values": {"host_band_gap_eV": 4.29, "stable_charges": [0, -1], "further_charges_may_be_stable": true, "transition_levels": [{"charges": "0/-1", "above_valence_band_eV": 1.37, "below_conduction_band_eV": 2.92, "kind": "hole localised at the defect"}], "formation_energy_with_fermi_level_at_valence_band_top_eV": {"+1": 2.23, "0": 2.06, "-1": 3.44}, "formation_energy_with_fermi_level_in_mid_gap_eV": 1.29, "growth_for_these_energies": {"favours_the_defect": "most", "chemical_potentials_from_elements_at_0_K_eV": {"Sb": -2.92, "Te": -1.41}, "in_equilibrium_with": ["O₂ gas at 1000 K and 1 bar", "solid TiO₂ from the Materials Project", "solid Ca₂Sb₂O₇ from the Materials Project"]}, "unpaired_electrons": {"0": 1, "-1": 0}, "capture_of_a_carrier": {"charge_before": 0, "captures": "electron", "zero_phonon_line_eV": 2.92, "relaxation_energy_eV": 1.3, "mean_phonon_energy_meV": 55, "huang_rhys_factor": 23.8, "classical_barrier_to_nonradiative_capture_eV": 0.5, "emission_peak_if_radiative_eV": 1.62, "emission_width_at_300_K_eV": 0.71}}, "structure": {"cell": {"a": 5.16, "c": 5.007}, "sites": [["Ca", "1a", 0, 0, 0], ["Ti", "1d", "1/3", "2/3", 0.5], ["Te", "1f", "2/3", "1/3", 0.5], ["O", "6l", 0.3758, 0.0061, 0.7131]], "relaxed_in": "r²SCAN", "starting_structure": "a calculated one, made by putting other elements into a structure from the Materials Project or the Crystallography Open Database and relaxing it with the learned potential PET-OMat"}, "ground_state": {"method": "r²SCAN", "program": "our DFT code", "energy_above_hull_meV_per_atom": 0, "magnetic_order": "none"}, "notes_on_the_results": {"notes": ["Aligned by the mean electrostatic potential, HSE06's valence-band top lies 0.78 eV below r²SCAN's, and its conduction-band bottom 0.46 eV above r²SCAN's, whose gap is 3.06 eV with the supercell's settings. These values leave out spin–orbit coupling, which hardly changes the ground state's gap. Unless it is said below, a deep level stays put while those edges move, so its depth changes by that edge's shift.", "At the level (0/−1) the hole is localised on a single O (one with 1 Ca, 1 Sb and 1 Ti neighbours). Its energy is taken from the orbital that it empties, in the distorted cell with that orbital filled, since r²SCAN would spread it out, and moves with the valence-band top from r²SCAN to HSE06. It isn't known whether the defect can turn positive, since no starting structure put a second hole into the first one's distortion.", "At a charge of −1, it has 6 O at 1.98 Å, where Te had 6 O at 1.93 Å. At a charge of 0 the defect has the localised hole. 79% of its orbital is on one O, with 7% on another O nearby. The first O's bond to Ti, of 1.92 Å, lengthens by 0.25 Å, its bond to Sb, of 1.97 Å, lengthens by 0.08 Å, and its bond to Ca, of 2.35 Å, lengthens by 0.08 Å.", "At a charge of +1 it or the atoms near it can rearrange, but the best such structure that was found misses being stable by 0.17 eV where it comes nearest: it has 6 O at 1.91 to 2.06 Å, where Te had 6 O at 1.93 Å, and lies 0.4 Å off the site, and two O have formed a bond of 1.57 Å.", "At a charge of 0 the defect can capture an electron from the conduction-band bottom, which frees 2.92 eV. The atoms then move, by 2.6 amu^½ Å in mass-weighted distance, and give 1.30 eV to phonons, so the emission peaks at 1.62 eV. Of that relaxation, 0.37 eV is the correction for the cell's size, mostly for the ions' polarisation beyond it. The motion and its forces are only those within the cell. By the forces that set off that motion, the phonons' mean energy is 55 meV, and so the Huang–Rhys factor is 24. That makes the band 0.63 eV wide at half its height in the cold, and 0.71 eV at 300 K. The two states' parabolas cross 0.50 eV up, which is the classical barrier to capture without light. Any error in HSE06's gap passes into these energies. Stiff modes rule the phonons' mean energy, so the Huang–Rhys factor is a lower bound. In our tests in GaN, this method's emission peaks were 0.15 to 0.9 eV too low.", "By this method a hole also traps itself in the perfect crystal, by 0.71 eV, so no more than the rest of its depth binds it to the defect.", "O₂ is taken as no richer than at 1000 K and 1 bar, and all else is at 0 K. With the Fermi level less than 0.86 eV below the conduction-band bottom its energy is below zero, so it would form until it had pushed the Fermi level back."]}, "run_times": {"this_property": ["Our DFT code, r²SCAN single point (9 atoms, 96 k-points): 6 s on 4 vCPUs (AMD EPYC).", "Our DFT code, HSE06 single point with band energies (9 atoms, 4×4×4 k-mesh, bands at 2 k-points): 20 s on 16 vCPUs (AMD EPYC).", "Our DFT code, r²SCAN single point with band energies (9 atoms, 6×6×6 k-mesh, bands at 4 k-points): 8 s on 4 vCPUs (AMD EPYC).", "Our DFT code, r²SCAN DFPT Γ-point phonons, permittivity and Born charges with their ground state (9 atoms, 96 k-points, further k-points of its own for the field's response): 18 s on 16 vCPUs (AMD EPYC).", "pydefect, finite-size charge corrections, 15 runs: 2 to 3 s each on 4 vCPUs (Intel Xeon), summing to 33 s.", "Its runs, timed or not, include those on the perfect crystal, and any on an element, but not those behind its hull of competing phases."]}}